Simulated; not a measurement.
{"formula": "SmCo2Ge2", "space_group": "I4/mmm", "property": "electron–phonon coupling and superconductivity", "method": {"name": "An attempt at harmonic phonons and their coupling to the electrons by linear response in r²SCAN, without spin–orbit coupling, and then at the isotropic Eliashberg equations, with an assumed μ* of 0.13, the conventional value (arXiv:cond-mat/9604124), which we take at the phonons' root mean square energy", "program": "our DFT code", "known_error": "In our tests on 39 superconductors it gave 0.3 to 5.5 times the measured transition temperature, and typically 1.3 times, on 20 its λ was typically 1.5 times the value inferred from experiment, and a few metals that hardly superconduct, or don't, got transitions of up to 12 K, but no crystal in those tests has 4f moments."}, "notes": ["The 4f moments of Sm, which would break the pairs and could remove any transition, are left out.", "The remaining notes are on the crystal's structure and ground state.", "Sm is calculated as trivalent, with its 4f electrons held in the core, so their moment and levels are left out. Its PAW file is pslibrary's, regenerated with an added f projector that was set by agreement with VASP.", "r²SCAN can give a metal moments that are too large, or that the real one lacks, and can choose the wrong order."], "caution": "Some of these results are doubtful; see the notes after them.", "structure": {"cell": {"a": 4.052, "c": 9.904}, "sites": [["Sm", "2a", 0, 0, 0], ["Co", "4d", 0, 0.5, 0.25], ["Ge", "4e", 0, 0, 0.3674]], "relaxed_in": "r²SCAN", "starting_structure": "a calculated one from the Materials Project"}, "values": {"electron_phonon_coupling_lambda": null, "superconducting_temperature_without_4f_moments_K": null}, "ground_state": {"method": "r²SCAN", "program": "our DFT code", "energy_above_hull_meV_per_atom": 0, "magnetic_order_without_4f_moments": "antiferromagnetic"}, "notes_on_the_results": {"notes": ["No value is given. The ground state has moments, which a run in PBEsol didn't keep, and this calculation is of the crystal without them.", "The run's numbers follow all the same. They may be far off.", "Our DFT code relaxed the crystal again in r²SCAN, where its volume is 1.9% smaller and its cell's proportions change by 5%. Linear response gave its harmonic phonons and their coupling to the electrons, on a mesh that stands for a supercell 11 Å wide. The electrons' smearing of 0.4 eV, with which the phonons were calculated, can hide a weak charge-density wave. For the sums over the Fermi surface, the phonons and their coupling were interpolated onto a much denser mesh.", "Coupling: λ = 0.19, with 0.48 states per eV per atom at r²SCAN's Fermi level. The density of states is averaged over much less than 0.1 eV, and a mean over that range differs from it. The phonons that couple have a logarithmic mean of 17.3 meV and a root mean square of 20.7 meV, so λ⟨ω²⟩ = 82 meV². That product goes inversely as the mass of the atoms that move, so it weighs light atoms most, and compares the strength of scattering only between crystals of like masses. The highest phonon is 36.9 meV.", "Phonons under 17.0 meV give half of λ. By wavevector, the 44% of the zone that couples most strongly gives half. The three lowest of the 15 branches give 32%. By the atoms that move, Sm gives 0.06, Co gives 0.06 and Ge gives 0.07.", "Transition: the isotropic Eliashberg equations give none down to 0.1 K with an assumed repulsion of μ* = 0.13, or even 0.10.", "The coupling makes the electrons 1 + λ = 1.19 times as heavy, and with that their heat capacity over the temperature is γ = 6.73 mJ/(mol K²) per formula unit. The bands alone give a plasma energy of E = 3.9 eV and a Fermi speed of v = 0.44 × 10⁶ m/s, in the mean over directions. With no isotropic transition, no gap, penetration depth or coherence length is given.", "With an eighth of the points on the mesh for the Fermi surface, λ comes out within 1%. The full mesh's density of states is within 3% of the converged one. The phonons' own mesh wasn't refined. At q = (0.5, 0, 0.5) in the reciprocal axes of the cell that is given, where a distortion would double the primitive cell, the phonons are merely interpolated, so an instability there could be missed.", "The remaining notes are on the crystal's structure and ground state.", "In its magnetic order, a distortion strains the crystal by up to 1.1%, which is averaged out in the structure that is given."]}, "run_times": {"this_property": ["Our DFT code, r²SCAN single point, 2 runs (5 atoms): 7 s (128 k-points) and 16 s (1,125 k-points) on 4 vCPUs (Intel Xeon).", "Our DFT code, r²SCAN relaxation (5 atoms, 512 k-points, 6 steps): 20 s on 4 vCPUs (Intel Xeon).", "Our DFT code, r²SCAN DFPT electron–phonon coupling with its ground state, Boltzmann resistivity and Eliashberg equations (5 atoms, 432 k-points, 16-point q-mesh, 8,192-point fine k- and q-mesh): 50 min on 16 vCPUs (Intel Xeon).", "Together these used 13 vCPU-hours."]}}